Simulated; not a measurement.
{"formula": "SrAg3Au", "space_group": "Cmcm", "property": "Bader charges", "method": {"name": "r²SCAN, with Bader's analysis of the density", "program": "our DFT code", "known_error": "In our tests on over 100 crystals, our DFT code's and VASP's mean charges of an element differed by 0.01 e in the median, and by about 0.3 e at most, in perchlorates, where our DFT code's match a calculation with all the electrons."}, "notes": ["Sites are numbered by element in the order of the structure's list, and are given only where an element's atoms differ by 0.05 e or more.", "A Bader charge is not an oxidation state: in a salt it's usually smaller, and in an alloy it also counts how the atoms share the space.", "Our own script averages the atoms' charges, and gives any maximum of the density on a bond between two like atoms of a non-metal or metalloid to those atoms.", "Electrons between the atoms, as in an electride, count as an atom's unless the density has a maximum there.", "The values leave out spin–orbit coupling."], "values": {"mean_charges_e": {"Sr": 1.44, "Ag": -0.19, "Au": -0.87}, "charges_of_unlike_sites_e": {"Ag1": -0.37, "Ag2": -0.1}, "mean_basin_volumes_Å3": {"Sr": 19.6, "Ag": 22.2, "Au": 27.9}}, "structure": {"cell": {"a": 6.028, "b": 12.649, "c": 5.994}, "sites": [["Sr", "4c", 0, 0.2468, 0.25], ["Ag", "4c", 0, 0.863, 0.25], ["Ag", "8e", 0.2571, 0, 0], ["Au", "4c", 0, 0.6497, 0.25]], "relaxed_in": "r²SCAN", "starting_structure": "a calculated one from the Alexandria database"}, "ground_state": {"method": "r²SCAN", "program": "our DFT code", "energy_above_hull_meV_per_atom": 61, "magnetic_order": "none"}, "run_times": {"this_property": ["Our DFT code, r²SCAN single point with Bader charges (10 atoms, 420 k-points): 49 s on 4 vCPUs (Intel Xeon)."]}}